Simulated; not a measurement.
{"formula": "CaAu5Zn", "space_group": "I-4m2", "property": "surface energy and work function", "of": {"face": "(1 0 1)", "terminations": ["Zn, with 2 Au at 0.22 Å beneath it as cut", "Ca, with Au at 1.06 Å beneath it as cut"]}, "method": {"name": "r²SCAN on a slab", "program": "dft", "known_error": "In our r²SCAN tests, work functions were 0.2 eV too low on average and up to 0.7 (37 faces of 16 crystals), and five elements' mean surface energies within 21% of measurement; compounds' are untested."}, "notes": ["The surface stress is rough: in our test on one face of a metal, it went from 0.8 to 1.9 N/m with the mesh and the thickness.", "The slab's two sides differ, so its energy and stress are their means, and any pair of numbers is in the order of the terminations.", "The slab is bare and stoichiometric. A learned potential (PET-OMat) chose its cut and starting positions, from which r²SCAN relaxed it, with its middle held. A reconstruction may have been missed, and no other thickness was tried.", "The values leave out spin–orbit coupling."], "values": {"mean_surface_energy_J_per_m2": 0.98, "work_function_eV": [4.48, 2.81], "mean_tensile_surface_stress_averaged_over_directions_N_per_m": 0.9, "outer_atoms_move_out_from_slab_middle_A": [{"Zn": -0.29}, {"Ca": -0.28}]}, "structure": {"cell": {"a": 7.077, "c": 5.283}, "sites": [["Ca", "2a", 0, 0, 0], ["Au", "2c", 0, 0.5, 0.25], ["Au", "8g", 0.3024, 0.3024, 0], ["Zn", "2d", 0, 0.5, 0.75]], "relaxed_in": "r²SCAN", "starting_structure": "a calculated one, made by putting other elements into a structure from the Materials Project or the Crystallography Open Database and relaxing it with the learned potential PET-OMat", "slab": {"atoms": 28, "thickness_A": 16.9, "surface_cell": {"a": 5.66, "b": 5.66, "gamma": 77.4}}}, "ground_state": {"method": "r²SCAN", "program": "dft", "energy_above_hull_meV_per_atom": 0, "magnetic_order": "none"}, "notes_on_the_results": {"notes": ["The cut breaks 19.2 Ca–Au (3.03 to 3.30 Å), 12.8 Au–Au (2.84 to 2.88 Å) and 9.6 Au–Zn (2.64 to 2.88 Å) bonds per nm², for the two new faces together.", "Another cut of this face gives 1.0 J/m², as the mean of its two sides."]}, "run_times": {"this_property": ["The learned potential PET-OMat, first guess at the structure, which DFT may not use (7 atoms): 11 s on 4 vCPUs (Intel Xeon).", "The learned potential PET-OMat, screening and relaxations of candidate slabs, 3 runs (at most 112 atoms): from 43 s (1 face) to 4.8 min (12 faces) on 16 vCPUs (AMD EPYC), summing to 7.0 min.", "r²SCAN relaxation in a fixed cell, 5 runs (cell with vacuum): from 52 s (21 atoms, 49 k-points, 5 steps) to 4.2 min (42 atoms, 28 k-points, 5 steps) on 16 vCPUs, summing to 10 min.", "r²SCAN single point, 7 runs: from 34 s (21 atoms, 110 k-points, cell with vacuum) to 6.0 min (56 atoms, 56 k-points, cell with vacuum) on 16 vCPUs, summing to 19 min.", "r²SCAN single point, 3 runs (7 atoms): from 2.1 min (1,600 k-points) to 4.1 min (1,672 k-points) on 4 vCPUs (Intel Xeon), summing to 9.4 min.", "Together these used 10 vCPU-hours.", "These runs were for 5 cuts of its faces together."]}}